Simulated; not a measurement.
{"formula": "PtAu6Zn", "space_group": "I4/mmm", "property": "optical response and colour of a metal", "method": {"name": "r²SCAN", "program": "dft", "known_error": "In our tests on 21 metals, its reflectance near 633 nm missed the measured one by 4 percentage points in the median, but by 19 to 28 in copper, TiN and AuAl₂, and in an earlier test by 38 in VN."}, "notes": ["The spectrum is that of independent particles, without local fields or spin–orbit coupling. The free electrons' damping isn't calculated, but taken as 0.1 eV. The transitions between bands are smeared by 0.1 eV, and their lifetimes, which would smooth peaks and dips, are left out.", "A reflectance is a flat surface's at normal incidence, and the colour is that of its mirror reflection in daylight. They and ε are means over polarisations. The film is free-standing and has that mean ε, and the sunlight is AM1.5G. The sphere is far smaller than the wavelength, and a value for a range is a mean over photon energy.", "r²SCAN puts the filled d bands of Au too high, so any transitions from them begin too low, in a true metal by some tenths of an eV.", "The lowest plasmon is taken as the first energy at which ε₁ rises through zero with an ε₂ under 2, or under 5 if that zero is sharp."], "values": {"unscreened_plasma_energy_of_free_electrons_eV": 6.9, "least_unscreened_plasma_energy_over_polarisations_eV": 6.79, "polarisation_of_plasmon_and_onset": "none, as they are those of the mean ε", "lowest_plasmon_eV": null, "interband_onset_eV": null, "reflectance_percent": {"450 nm": 52, "550 nm": 57, "633 nm": 60, "650 nm": 61}, "permittivity_at_633_nm": {"ε1": -6.5, "ε2": 13}, "interband_ε2": {"0.5 eV": 76, "0.75 eV": 18, "1 eV": 6.9, "1.25 eV": 7.9, "1.5 eV": 13, "2 eV": 13, "3 eV": 9.0, "5 eV": 5.5}, "plasmonic_quality_−ε1/ε2_at_633_nm": 0.5, "colour_CIELAB": {"L*": 80, "a*": 0, "b*": 5, "C*": 5}, "sunlight_absorbed_by_an_opaque_piece_percent": 30, "daylight_through_a_10_nm_film_percent": 32, "width_of_hyperbolic_range_eV": 0.0, "absorption_of_a_small_sphere_in_water_um2_per_um3": {"400 to 700 nm": 23, "700 to 1350 nm": 4.8}, "mean_interband_ε2_from_800_to_2500_nm": 17}, "structure": {"cell": {"a": 4.006, "c": 16.774}, "sites": [["Pt", "2a", 0, 0, 0], ["Au", "4e", 0, 0, 0.2447], ["Au", "8g", 0, 0.5, 0.119], ["Zn", "2b", 0, 0, 0.5]], "relaxed_in": "r²SCAN", "starting_structure": "a calculated one from the Alexandria database"}, "ground_state": {"method": "r²SCAN", "program": "dft", "energy_above_hull_meV_per_atom": 66, "magnetic_order": "none"}, "notes_on_the_results": {"notes": ["The free electrons' plasma energy is 6.90 eV (7.0 across c and 6.8 along c). The mean ε₁ first rises through zero at 5.33 eV, but with an ε₂ of 4.8 that is too damped to count as a plasmon. With such a loss a zero counts only if its width is under a fifth of its energy, and this one's width is 4.32 eV. The mean ε has no plasmon up to 24 eV.", "Up to 8 eV, the mean ε₂ of the transitions between bands has a local peak of 13 at 2.1 eV. It is already over 1 at 0.3 eV, the lowest energy that is looked at, so no onset is given.", "At 633 nm, depending on the polarisation, it reflects 62% across c and 56% along c, a contrast of 6 points.", "The absorption of a small sphere of it in water has no strong, clear peak between 0.5 and 5 eV, but rises to 73 μm² per μm³ by 5 eV. The sphere's plasmon needs ε₁ near −3.5 and a small ε₂.", "From 5.26 eV to 5.39 eV, ε₁ is negative for one polarisation and positive for another. But to count as hyperbolic it has to be larger in size than ε₂ in both, and no such range is 0.05 eV wide. Within that stretch it comes nearest at 5.35 eV, where ε is 0.16 + 4.9i across c and −0.15 + 4.5i along c."]}, "run_times": {"this_property": ["r²SCAN single point with independent-particle optics (8 atoms, 512 k-points, 122 bands, k·p interpolation between the k-points): 84 s on 4 vCPUs (AMD EPYC)."]}}